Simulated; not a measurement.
{"formula": "Ca3Y3Ge4", "space_group": "Amm2", "property": "electric field gradients and quadrupole couplings", "method": {"name": "r²SCAN", "program": "dft", "known_error": "In our tests on 74 crystals, 83 quadrupole couplings of various elements lay typically 10% from the measured ones, and within 25% four times in five, though small ones can be far off."}, "notes": ["The gradients are for atoms at rest. Vzz is the tensor's principal value of largest size. A coupling is the size of eQVzz/h, for the isotope's tabulated quadrupole moment Q (Stone, IAEA, INDC(NDS)-0833, 2021). A site's number counts its element's sites in the structure's order."], "caution": "Some of these results are doubtful; see the notes after them.", "structure": {"cell": {"a": 4.345, "b": 10.677, "c": 10.867}, "sites": [["Ca", "2a", 0, 0, 0], ["Ca", "4e", 0.5, 0.247, 0.0747], ["Y", "2a", 0, 0, 0.6515], ["Y", "4d", 0, 0.1751, 0.3263], ["Ge", "2b", 0.5, 0, 0.2153], ["Ge", "2b", 0.5, 0, 0.4481], ["Ge", "4e", 0.5, 0.1199, 0.8199]], "relaxed_in": "r²SCAN", "starting_structure": "a calculated one from the Alexandria database"}, "values": {"sites": {"Ca1": {"Vzz_1e21_V_per_m2": -1.09, "asymmetry": 0.89, "Vzz_axis": "along c", "isotope": "43Ca", "quadrupole_coupling_size_MHz": 1.07, "highest_NQR_line_MHz": 0.21}, "Ca2": {"Vzz_1e21_V_per_m2": 1.13, "asymmetry": 0.87, "Vzz_axis": "along a", "isotope": "43Ca", "quadrupole_coupling_size_MHz": 1.11, "highest_NQR_line_MHz": 0.219}, "Y1": {"Vzz_1e21_V_per_m2": 1.29, "asymmetry": 0.23}, "Y2": {"Vzz_1e21_V_per_m2": 3.74, "asymmetry": 0.38}, "Ge1": {"Vzz_1e21_V_per_m2": 11.4, "asymmetry": 0.17, "isotope": "73Ge", "quadrupole_coupling_size_MHz": 54.1, "highest_NQR_line_MHz": 9.0}, "Ge2": {"Vzz_1e21_V_per_m2": 9.77, "asymmetry": 0.2, "isotope": "73Ge", "quadrupole_coupling_size_MHz": 46.3, "highest_NQR_line_MHz": 7.69}, "Ge3": {"Vzz_1e21_V_per_m2": 10.6, "asymmetry": 0.08, "isotope": "73Ge", "quadrupole_coupling_size_MHz": 50.2, "highest_NQR_line_MHz": 8.37}}}, "ground_state": {"method": "r²SCAN", "program": "dft", "energy_above_hull_meV_per_atom": 88, "magnetic_order": "none"}, "notes_on_the_results": {"notes": ["At Y1, Y2, Ge1, Ge2 and Ge3, a coarser mesh of k-points may change the gradient by up to a quarter, or by 0.04 × 10²¹ V/m² where it is small.", "Where the asymmetry is near 1, Vzz's sign and axis say little."]}, "run_times": {"this_property": ["r²SCAN single point with electric field gradients, 2 runs (10 atoms): 21 s (720 k-points) and 40 s (1,536 k-points) on 16 vCPUs (AMD EPYC)."]}}